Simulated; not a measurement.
{"formula": "SrSi7P10", "space_group": "P1", "property": "point defect", "of": {"defect": "interstitial P"}, "method": {"name": "r²SCAN supercell at one k-point, searched from several starting structures in PBEsol, corrected for its size, and set against HSE06's band edges", "program": "VASP 6.6.1, with our DFT code for the band edges and the permittivity, and pydefect 0.10.1 for the correction", "known_error": "This sort of defect wasn't checked systematically, but donors' levels deeper than 0.1 eV were 0.4 eV from measured ones on average, and anion vacancies' 0.6 eV; formation energies were 0.5 eV off for Schottky and Frenkel pairs, nearly all in halides, and a like calculation of neutral oxygen vacancies was 0.8 eV off."}, "notes": ["Charges from +3 to −3 were calculated, in a supercell of 54 atoms whose images lie 9.5 Å apart. There, at one mean-value k-point, away from Γ, VASP relaxed 24 defect structures with PBEsol, and then, with r²SCAN, the best at each charge that the defect held. A relaxation stops, often at its first step in the second functional, once it is predicted to gain under 4 meV more in the first or 8 meV in the second, and that gain is counted. One that runs out of steps may have up to 50 meV left. The size correction (after Kumagai and Oba) uses a static permittivity of 14.8 to 19.0 by axis."], "caution": "Some of these results are doubtful; see the notes after them.", "structure": {"cell": {"a": 6.185, "b": 8.095, "c": 8.193, "alpha": 106.77, "beta": 99.14, "gamma": 105.19}, "sites": [["Sr", "1a", -0.0001, 0.0031, 0.0009], ["Si", "1a", 0.0431, 0.8233, 0.4481], ["Si", "1a", 0.2342, 0.5837, 0.0865], ["Si", "1a", 0.4197, 0.2963, 0.7406], ["Si", "1a", 0.4875, 0.6384, 0.5226], ["Si", "1a", 0.5702, 0.0096, 0.363], ["Si", "1a", 0.6662, 0.3803, 0.1713], ["Si", "1a", 0.9501, 0.4617, 0.6196], ["P", "1a", 0.1027, 0.3513, 0.8182], ["P", "1a", 0.2136, 0.7252, 0.6468], ["P", "1a", 0.28, 0.092, 0.4569], ["P", "1a", 0.3508, 0.4269, 0.2509], ["P", "1a", 0.443, 0.8462, 0.081], ["P", "1a", 0.5452, 0.1608, 0.9139], ["P", "1a", 0.6722, 0.5546, 0.7285], ["P", "1a", 0.7579, 0.9046, 0.5586], ["P", "1a", 0.8392, 0.2518, 0.3473], ["P", "1a", 0.9161, 0.6389, 0.1644]], "relaxed_in": "r²SCAN", "starting_structure": "a calculated one from the Open Quantum Materials Database"}, "values": {"host_band_gap_eV": 1.36, "stable_charges": [3, 1, 0], "further_charges_may_be_stable": true, "transition_levels": [{"charges": "+3/+1", "above_valence_band_eV": 0.73, "below_conduction_band_eV": 0.63}, {"charges": "+1/0", "above_valence_band_eV": 1.34, "below_conduction_band_eV": 0.02, "kind": "shallow donor"}], "formation_energy_with_fermi_level_at_valence_band_top_eV": {"+3": -1.16, "+2": 0.01, "+1": 0.3, "0": 1.64, "-1": 3.63}, "formation_energy_with_fermi_level_in_mid_gap_eV": 0.88, "growth_for_these_energies": {"favours_the_defect": "most", "chemical_potentials_from_elements_at_0_K_eV": {"P": -0.08}, "in_equilibrium_with": ["solid SiP₂ from the Materials Project", "solid Sr₃Si₈P₁₄ (structure by analogy)"]}, "opposite_growth": {"chemical_potentials_from_elements_at_0_K_eV": {"P": -0.2}, "in_equilibrium_with": ["solid SiP from the Materials Project", "solid Sr₃Si₈P₁₄ (structure by analogy)"], "adds_to_formation_energy_eV": 0.12}, "capture_of_a_carrier": {"charge_before": 2, "captures": "electron", "zero_phonon_line_eV": 1.07, "relaxation_energy_eV": 0.39, "mean_phonon_energy_meV": 32, "huang_rhys_factor": 12.1, "classical_barrier_to_nonradiative_capture_eV": 0.3, "emission_peak_if_radiative_eV": 0.68, "emission_width_at_300_K_eV": 0.35}}, "ground_state": {"method": "r²SCAN", "program": "our DFT code", "energy_above_hull_meV_per_atom": 0, "magnetic_order": "none"}, "notes_on_the_results": {"notes": ["Aligned by the mean electrostatic potential, HSE06's valence-band top lies 0.28 eV below r²SCAN's, and its conduction-band bottom 0.08 eV above r²SCAN's, whose gap is 1.00 eV with the supercell's settings. Unless it is said below, a deep level stays put while those edges move, so its depth changes by that edge's shift.", "The level (+3/+1) takes more than one electron at once (negative U), and there the charge +2 lies 0.44 eV higher. The level (+1/0) is shallow: no deeper state of its electron was found by a search that began in PBEsol, and a hydrogen-like model with a calculated band mass of 0.38 free-electron masses binds it by roughly 0.019 eV. No negative state was found to be stable in the gap (though the crossing (+1/−1) lies only 0.30 eV inside the conduction band).", "At a charge of +1, it has 2 P at 2.17 Å, and one Sr atom has moved 0.8 Å away from it. At a charge of +3, it has 3 P at 2.24 to 2.28 Å, and one Sr atom has moved 0.8 Å away from it.", "At a charge of −1 it or the atoms near it can rearrange, but the best such structure that was found misses being stable by 0.62 eV where it comes nearest: it has 1 P at 2.06 Å and 1 Si at 2.13 Å, and one P atom has moved 1.0 Å away from it.", "From its element at 0 K, whatever else that would form, it costs 0.08 eV less.", "At a charge of +2 the defect can capture an electron from the conduction-band bottom, which frees 1.07 eV. The atoms then move, by 3.0 amu^½ Å in mass-weighted distance, and give 0.39 eV to phonons, so the emission peaks at 0.68 eV. Of that relaxation, 0.09 eV is the correction for the cell's size, mostly for the ions' polarisation beyond it. The motion and its forces are only those within the cell. By the forces that set off that motion, the phonons' mean energy is 32 meV, and so the Huang–Rhys factor is 12. That makes the band 0.26 eV wide at half its height in the cold, and 0.35 eV at 300 K. The two states' parabolas cross 0.30 eV up, which is the classical barrier to capture without light. Any error in HSE06's gap passes into these energies. This capture is at the level (+2/+1), 0.29 eV above the valence-band top and 1.07 eV below the conduction-band bottom. That isn't among the levels above, since the state at a charge of +2 misses being stable by 0.44 eV where it comes nearest. In that state, with one unpaired electron and 71% of the atoms' spin on two P, it has 2 P at 2.19 Å. Stiff modes rule the phonons' mean energy, so the Huang–Rhys factor is a lower bound. In our tests in GaN, this method's emission peaks were 0.15 to 0.9 eV too low.", "The search stops at a charge of +3, though the defect has more electrons to lose. So a level may be missing, and the formation energy too high where the Fermi level is low.", "With the Fermi level at the valence-band top, the formation energy is 5.46 eV at a charge of −2 and 7.83 eV at −3. By these runs those charges are never stable, and in a larger cell the defect may not keep them.", "With the Fermi level less than 0.39 eV above the valence-band top its energy is below zero, so it would form until it had pushed the Fermi level back.", "The size correction reaches 1.6 eV, so the energy at a charge of +3 is less sure. Each charge's spin was chosen in PBEsol, at a k-point that splits degenerate levels, so a higher one may be the true one. Only its likeliest places were calculated, so a lower one may have been missed. Only the nearest neighbours are listed, so longer bonds may be left out.", "The remaining notes are on the crystal's structure and ground state.", "At its size, the gap in r²SCAN is typically 20 to 40% too narrow, by our tests, and can be under half the real one."]}, "run_times": {"this_property": ["Our DFT code, r²SCAN single point (18 atoms, 36 k-points): 31 s on 4 vCPUs (AMD EPYC).", "Our DFT code, HSE06 single point with band energies (18 atoms, 45 k-points, bands at 5 k-points): 3.4 min on 32 vCPUs (AMD EPYC).", "Our DFT code, r²SCAN single point with band energies (18 atoms, 60 k-points, bands at 4 k-points): 13 s on 16 vCPUs (AMD EPYC).", "Our DFT code, r²SCAN DFPT Γ-point phonons, permittivity and Born charges with their ground state (18 atoms, 80 k-points, further k-points of its own for the field's response): 3.3 min on 16 vCPUs (AMD EPYC).", "pydefect, finite-size charge corrections, 30 runs: 2 to 3 s each on 4 vCPUs, summing to 73 s.", "Its runs, timed or not, include those on the perfect crystal, and any on an element, but not those behind its hull of competing phases."]}}